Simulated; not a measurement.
{"property": "hyperfine couplings of a paramagnetic defect, as ESR and ENDOR would see them", "host": "monoclinic ZrO₂", "formula": "ZrO2", "defect": "Y on a site of Zr", "symbol": "Y_Zr", "charge": 1, "spin_S": "1", "method": "Every coupling is calculated by DFT, and not measured, in the plane-wave PAW program VASP 6.6.1 (a patched build), with the tensors as in Szász, Hornos, Marsman and Gali (Phys. Rev. B 88, 075202). Each is under its method's name: the screened hybrid HSE06; DD-PBE0, an unscreened hybrid with a share of 1/ε∞ = 0.206 of exact exchange (with ε∞ from r²SCAN in our DFT code); the meta-GGA r²SCAN; or the GGA PBEsol. With less exact exchange a trapped carrier tends to spread further. The cell has 144 sites, on r²SCAN's lattice from our DFT code, with the Γ point alone, a cutoff of 400 eV and the PAW files O, Y_sv and Zr_sv_GW. The starting structure and the spin came from an earlier search over sites, shapes and spins, in r²SCAN and HSE06 in our DFT code. HSE06 relaxed it at that spin, aiming at forces under 0.05 eV/Å. Each method was then made self-consistent at that one structure and spin, from HSE06's orbitals. The contact term includes VASP's perturbative term for the core's polarisation at O, which VASP finds with a GGA's potential in every method. It leaves out the frozen core's polarisation at Y and Zr. No zero-field splitting is given, since this method can't give one for spins on heavier atoms or on separate anions. The calculation is scalar-relativistic, with no spin–orbit coupling, and so has no g shift and no orbital term. It has no vibrations either. Nuclear spins, moments and abundances are from EasySpin's table, after Stone (IAEA INDC(NDS)-0658 and 0650).", "lab_check": "For nuclei other than transition-metal guests' own, the method passed its check against 73 measured couplings of 45 centres: HSE06's median error in a coupling's size was 7%, with 65 within 30%. DD-PBE0's was 7%, r²SCAN's 10% and PBEsol's 19%. HSE06's median error in 16 measured quadrupole couplings' sizes was 8%, and 58 of 71 centres had the point group of their source's model. Signs weren't checked, and many of the measured values were read from abstracts or from others' tables. Another 8 measured centres have no finished calculation.", "known_error": "In tests in HSE06 on a few centres, the largest coupling of the atom with the most spin changed by up to 7% in a cell twice as large (5 centres, in SiC, AlN, Si₃N₄ and HfO₂), by up to 3% with a higher cutoff and finer grids (9 centres), and by under 1% when relaxed further (10). In the first two of those tests, weaker couplings changed by up to 11% and 6%. All of those were at the Γ point. For five more centres in smaller cells of InGaZnO₄, In₂O₃ and ZnO, three of them at a mean-value point, the higher cutoff and finer grids changed none by over 4%. In narrower gaps the spin reaches further, and the errors are larger: for Se⁺ in Si, in PBEsol, 512 sites on a mesh changed the nearest Si's coupling by about 20%, and a weaker one by over a factor of two. Each PAW file was tested on a few small radicals or free ions, against all-electron X2C in PySCF in the same functional, with the coupling's operator by our own code. Each isotope below has VASP's error in a for the worst test with s-like spin, and for the worst with pure p or d spin, whose a comes from polarisation alone, where there was such a test. Those errors are percentages of the all-electron HSE06 value, and a positive one lies on the side away from zero. With p or d spin, much of r²SCAN's and PBEsol's difference from HSE06 in a is this error in the core's treatment, so b and the atoms' spins compare the functionals more fairly. The field gradients weren't tested in that way. Quadrupole couplings of B, Zn, Ga, Ge and In may be somewhat off. Searching 61 defects again, with three times the random moves, found a lower state at 7 of their 183 stable charges (4%).", "definitions": "Couplings are for H = S·A·I, with the state's whole spin S, and include the sign of the isotope's magnetic moment. The isotropic part a is the contact term. The axial part b is half of the dipolar principal value of largest size, so an axial tensor has a + 2b along its axis and a − b across it. At g = 2, 28.0 MHz splits a line by 1 mT. Vzz is the electric field gradient's principal value of largest size, and η is |Vxx − Vyy|/|Vzz|. In the methods other than HSE06, b and Vzz are from the principal values whose axes lie nearest to HSE06's. An atom's spin is the net spin, in electrons, of all the space that is nearer to it than to any other atom, so a vacancy's is shared among its neighbours. The parts by angular momentum are those within its PAW sphere, which misses much of a diffuse orbital and can take in some of a neighbour's. Places are in Å from the defect's middle. They and the axes are in the Cartesian frame of the primitive cell below. A small v is a vacancy.", "notes": ["The search met a lower state, at this charge or another, in which the host had rearranged further or another defect had formed. That state wasn't taken as a start.", "A small a of Zr is rough, and wasn't used in finding the point group. The couplings were calculated with VASP's fine grid doubled. "], "structure_in_HSE06": {"in_words": "One Y lies on a 7-fold site of Zr, with 7 O at 2.17 to 2.37 Å.", "atoms_as_element_x_y_z_spin": ["Y 0.00 0.00 0.00 -0.01", "O 1.29 1.59 -0.71 0.04", "O -0.72 -1.51 -1.45 0.00", "O 1.70 -1.33 0.67 0.47", "O -1.53 1.24 1.11 0.01", "O -1.14 1.15 -1.66 0.00", "O -1.17 -1.56 1.27 0.00", "O 0.96 0.84 1.99 0.83", "O 1.22 -1.68 2.85 0.54"]}, "spin_on_all_atoms_by_element": {"HSE06": {"O": 2.07, "Y": -0.01, "Zr": -0.07}, "DD-PBE0": {"O": 2.07, "Y": -0.01, "Zr": -0.06}, "r²SCAN": {"O": 2.08, "Y": -0.01, "Zr": -0.07}, "PBEsol": {"O": 2.06, "Y": -0.01, "Zr": -0.06}}, "isotopes": {"⁸⁹Y": {"I": "1/2", "γ/2π_MHz/T": -2.095, "natural_abundance_percent": 100.0, "tests_on_radicals": {"with pure d spin": "none", "with s-like spin": {"all_electron_a_in_HSE06_MHz": -782, "VASP's_error_percent": {"HSE06": 3, "r²SCAN": 4, "PBEsol": 3}}, "VASP's_error_in_b_in_HSE06_percent": 8}}, "¹⁷O": {"I": "5/2", "γ/2π_MHz/T": -5.774, "Q_barn": -0.0256, "natural_abundance_percent": 0.038, "tests_on_radicals": {"with s-like spin": {"all_electron_a_in_HSE06_MHz": -275, "VASP's_error_percent": {"HSE06": 3, "r²SCAN": 15, "PBEsol": 6}}, "with pure p spin": {"all_electron_a_in_HSE06_MHz": -58.8, "VASP's_error_percent": {"HSE06": 5, "r²SCAN": 69, "PBEsol": 19}}, "VASP's_error_in_b_in_HSE06_percent": 2}}, "⁹¹Zr": {"I": "5/2", "γ/2π_MHz/T": -3.975, "Q_barn": -0.176, "natural_abundance_percent": 11.22, "tests_on_radicals": {"with pure d spin": {"all_electron_a_in_HSE06_MHz": 241, "VASP's_error_percent": {"HSE06": 16, "r²SCAN": 58}}, "with s-like spin": {"all_electron_a_in_HSE06_MHz": -255, "VASP's_error_percent": {"HSE06": -12, "r²SCAN": -9, "PBEsol": -10}}, "VASP's_error_in_b_in_HSE06_percent": 0}}}, "about_the_shells": "No symmetry was imposed on the runs. The approximate point group has those of the crystal's operations that keep the nearby atoms within 0.07 Å (0.2 Å in a flexible network, if its bonds match), and the main spins and their couplings within 15%, in HSE06 or on a mesh if one was run. Spins and tensors are averaged over it, since the supercell and its k-point often have less symmetry than the defect. Where they split like nuclei by more than that, the group found is too low. A shell is the nuclei of one element that lie about as far from the defect's middle and whose principal values match within about 5% of the largest, by symmetry or by chance. Its values are their mean, and its place, neighbours and axis are those of one of them. Only the defect's own atoms, those with the most spin and the most strongly coupled are given, and none that lies nearly as close to the defect's image in the next cell. The values are for one frozen structure, whose spin can be gathered on fewer atoms than ESR finds. A real centre that hops or tunnels between like distortions shows their average, and one on another of the host's sites may differ.", "approximate_point_group": "C1", "shells": [{"nucleus": "⁸⁹Y", "count": 1, "role": "the defect's own", "place_Å": "0.00 0.00 0.00", "from_the_nearest_atom_with_the_most_spin_Å": 2.37, "neighbours": "7 O at 2.17 to 2.37 Å", "spin_on_each_atom": {"HSE06": -0.006, "DD-PBE0": -0.006, "r²SCAN": -0.007, "PBEsol": -0.005}, "spin_in_its_sphere_in_HSE06": {"s": -0.001, "p": -0.004, "d": -0.009, "f": 0.001}, "isotropic_a_MHz": {"HSE06": 2.57, "DD-PBE0": 2.45, "r²SCAN": 2.7, "PBEsol": 2.19}, "axial_b_MHz": {"HSE06": -0.21, "DD-PBE0": -0.21, "r²SCAN": -0.23, "PBEsol": -0.21}, "principal_values_in_HSE06_MHz": [2.9, 2.65, 2.14], "axis_of_b_in_HSE06": "0.84 -0.39 -0.36"}, {"nucleus": "¹⁷O", "count": 1, "role": "the one with the most spin in HSE06", "place_Å": "0.96 0.84 1.99", "neighbours": "2 Zr at 2.17 to 2.20 Å and 1 Y at 2.37 Å", "spin_on_each_atom": {"HSE06": 0.829, "DD-PBE0": 0.8, "r²SCAN": 0.715, "PBEsol": 0.545}, "spin_in_its_sphere_in_HSE06": {"s": 0.011, "p": 0.66}, "isotropic_a_MHz": {"HSE06": -21.6, "DD-PBE0": -19.7, "r²SCAN": -41.5, "PBEsol": -9.65}, "core's_part_of_a_in_HSE06_MHz": 52.0, "axial_b_MHz": {"HSE06": -61.2, "DD-PBE0": -59.5, "r²SCAN": -53.7, "PBEsol": -39.9}, "principal_values_in_HSE06_MHz": [-144, 40.0, 39.2], "axis_of_b_in_HSE06": "0.48 0.76 -0.44", "quadrupole_coupling_eQVzz/h_MHz": {"HSE06": -14.7, "DD-PBE0": -14.2, "r²SCAN": -12.7, "PBEsol": -9.02}, "η_in_HSE06": 0.27}, {"nucleus": "¹⁷O", "count": 1, "place_Å": "1.70 -1.33 0.67", "from_the_nearest_atom_with_the_most_spin_Å": 2.65, "neighbours": "2 Zr at 2.12 to 2.14 Å, 1 O at 2.26 Å and 1 Y at 2.26 Å", "spin_on_each_atom": {"HSE06": 0.47, "DD-PBE0": 0.466, "r²SCAN": 0.448, "PBEsol": 0.415}, "spin_in_its_sphere_in_HSE06": {"s": 0.011, "p": 0.394}, "isotropic_a_MHz": {"HSE06": -33.1, "DD-PBE0": -30.7, "r²SCAN": -41.9, "PBEsol": -21.5}, "core's_part_of_a_in_HSE06_MHz": 31.5, "axial_b_MHz": {"HSE06": -36.8, "DD-PBE0": -36.4, "r²SCAN": -35.0, "PBEsol": -31.2}, "principal_values_in_HSE06_MHz": [-107, 4.26, 3.18], "axis_of_b_in_HSE06": "-0.33 -0.42 0.85", "quadrupole_coupling_eQVzz/h_MHz": {"HSE06": -8.43, "DD-PBE0": -8.36, "r²SCAN": -8.03, "PBEsol": -7.23}, "η_in_HSE06": 0.18}, {"nucleus": "¹⁷O", "count": 1, "place_Å": "1.22 -1.68 2.85", "from_the_nearest_atom_with_the_most_spin_Å": 2.68, "neighbours": "3 Zr at 2.09 to 2.40 Å and 1 O at 2.26 Å", "spin_on_each_atom": {"HSE06": 0.542, "DD-PBE0": 0.539, "r²SCAN": 0.53, "PBEsol": 0.508}, "spin_in_its_sphere_in_HSE06": {"s": 0.012, "p": 0.466}, "isotropic_a_MHz": {"HSE06": -33.6, "DD-PBE0": -31.1, "r²SCAN": -45.4, "PBEsol": -22.1}, "core's_part_of_a_in_HSE06_MHz": 37.8, "axial_b_MHz": {"HSE06": -36.5, "DD-PBE0": -35.4, "r²SCAN": -32.7, "PBEsol": -27.4}, "principal_values_in_HSE06_MHz": [-107, 10.7, -5.08], "axis_of_b_in_HSE06": "-0.19 0.12 0.97", "quadrupole_coupling_eQVzz/h_MHz": {"HSE06": -7.76, "DD-PBE0": -7.5, "r²SCAN": -6.7, "PBEsol": -5.61}, "η_in_HSE06": 0.24}, {"nucleus": "¹⁷O", "count": 1, "place_Å": "1.31 3.31 2.93", "from_the_nearest_atom_with_the_most_spin_Å": 2.66, "neighbours": "3 Zr at 2.07 to 2.17 Å", "spin_on_each_atom": {"HSE06": 0.057, "DD-PBE0": 0.065, "r²SCAN": 0.078, "PBEsol": 0.09}, "spin_in_its_sphere_in_HSE06": {"s": 0.002, "p": 0.051}, "isotropic_a_MHz": {"HSE06": -4.79, "DD-PBE0": -4.68, "r²SCAN": -6.74, "PBEsol": -3.46}, "core's_part_of_a_in_HSE06_MHz": 4.19, "axial_b_MHz": {"HSE06": -5.0, "DD-PBE0": -5.54, "r²SCAN": -6.49, "PBEsol": -6.97}, "principal_values_in_HSE06_MHz": [-14.8, 0.25, 0.16], "axis_of_b_in_HSE06": "-0.21 0.82 0.54", "quadrupole_coupling_eQVzz/h_MHz": {"HSE06": 0.84, "DD-PBE0": 0.9, "r²SCAN": 1.02, "PBEsol": 1.06}, "η_in_HSE06": 0.85}, {"nucleus": "⁹¹Zr", "count": 1, "place_Å": "2.74 -0.37 2.27", "from_the_nearest_atom_with_the_most_spin_Å": 2.17, "neighbours": "7 O at 2.09 to 2.17 Å", "spin_on_each_atom": {"HSE06": -0.035, "DD-PBE0": -0.033, "r²SCAN": -0.032, "PBEsol": -0.024}, "spin_in_its_sphere_in_HSE06": {"s": -0.005, "p": -0.002, "d": -0.026}, "isotropic_a_MHz": {"HSE06": 12.9, "DD-PBE0": 11.6, "r²SCAN": 11.3, "PBEsol": 9.34}, "axial_b_MHz": {"HSE06": 0.22, "DD-PBE0": 0.2, "r²SCAN": 0.19, "PBEsol": 0.19}, "principal_values_in_HSE06_MHz": [13.3, 12.8, 12.5], "axis_of_b_in_HSE06": "-0.23 0.81 0.53", "quadrupole_coupling_eQVzz/h_MHz": {"HSE06": 22.3, "DD-PBE0": 22.0, "r²SCAN": 21.2, "PBEsol": 20.0}, "η_in_HSE06": 0.97}, {"nucleus": "¹⁷O", "count": 1, "place_Å": "1.29 1.59 -0.71", "from_the_nearest_atom_with_the_most_spin_Å": 2.83, "neighbours": "2 Zr at 2.01 to 2.14 Å and 1 Y at 2.17 Å", "spin_on_each_atom": {"HSE06": 0.036, "DD-PBE0": 0.04, "r²SCAN": 0.055, "PBEsol": 0.071}, "spin_in_its_sphere_in_HSE06": {"s": 0.001, "p": 0.033}, "isotropic_a_MHz": {"HSE06": -3.54, "DD-PBE0": -3.47, "r²SCAN": -5.14, "PBEsol": -2.94}, "core's_part_of_a_in_HSE06_MHz": 2.68, "axial_b_MHz": {"HSE06": -2.86, "DD-PBE0": -3.17, "r²SCAN": -4.1, "PBEsol": -4.78}, "principal_values_in_HSE06_MHz": [-9.26, -1.2, -0.15], "axis_of_b_in_HSE06": "-0.20 0.02 0.98", "quadrupole_coupling_eQVzz/h_MHz": {"HSE06": -0.77, "DD-PBE0": -0.8, "r²SCAN": -0.91, "PBEsol": -1.01}, "η_in_HSE06": 0.54}, {"nucleus": "¹⁷O", "count": 1, "place_Å": "2.10 -1.75 -2.14", "from_the_nearest_atom_with_the_most_spin_Å": 5.01, "neighbours": "3 Zr at 2.07 to 2.14 Å", "spin_on_each_atom": {"HSE06": 0.025, "DD-PBE0": 0.028, "r²SCAN": 0.039, "PBEsol": 0.052}, "spin_in_its_sphere_in_HSE06": {"s": 0.001, "p": 0.023}, "isotropic_a_MHz": {"HSE06": -2.18, "DD-PBE0": -2.14, "r²SCAN": -3.65, "PBEsol": -2.12}, "core's_part_of_a_in_HSE06_MHz": 1.87, "axial_b_MHz": {"HSE06": -2.25, "DD-PBE0": -2.42, "r²SCAN": -3.27, "PBEsol": -4.0}, "principal_values_in_HSE06_MHz": [-6.68, 0.14, -0.01], "axis_of_b_in_HSE06": "-0.36 0.60 0.72", "quadrupole_coupling_eQVzz/h_MHz": {"HSE06": 0.87, "DD-PBE0": 0.9, "r²SCAN": 1.05, "PBEsol": 1.11}, "η_in_HSE06": 0.87}], "agreement_between_methods": {"about": "Each is against HSE06. The overlap is 1 − Σ|s − s′|/Σ(|s| + |s′|) over all atoms, and is 1 where their spins are the same. The counts and the mean are over the shells above that have a principal value of 5 MHz or more in HSE06, and the mean is of the changes' sizes, in the principal value whose axis lies nearest to that of HSE06's largest. DD-PBE0 has nearly HSE06's share of exact exchange in this host, so their agreement is little test.", "DD-PBE0": {"overlap_of_the_atoms'_spins": 0.98, "shells_with_the_same_sign_of_a": "7 of 7", "same_strongest_shell": true, "mean_change_in_the_largest_principal_value_percent": 5}, "r²SCAN": {"overlap_of_the_atoms'_spins": 0.93, "shells_with_the_same_sign_of_a": "7 of 7", "same_strongest_shell": true, "mean_change_in_the_largest_principal_value_percent": 22}, "PBEsol": {"overlap_of_the_atoms'_spins": 0.82, "shells_with_the_same_sign_of_a": "7 of 7", "same_strongest_shell": true, "mean_change_in_the_largest_principal_value_percent": 31}}, "host_crystal": {"space_group": "P2_1/c", "primitive_cell_Å": ["5.1534 0.0000 -0.0098", "0.0000 5.2249 0.0000", "-0.8617 0.0000 5.2606"], "supercell_matrix": [[-1, -2, -1], [1, -2, 1], [-2, 1, 1]], "nearest_image_Å": 12.5}, "run_times": ["a rough start in PBEsol or PBEsol+U, an HSE06 relaxation, and the couplings in HSE06 and then in the three other methods, in VASP (144 atoms): 12,318 s on 16 vCPUs (AMD EPYC)."]}